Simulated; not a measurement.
{"material": "amorphous Co₇₇P₂₃", "nominal_atomic_percent": {"Co": 77.0, "P": 23.0}, "how_its_cells_were_made": "The learned potential PET-OMat-S 1.0 cooled 4 melts of about 100 atoms (starting temperature 1600 to 1700 K) at 17 to 18 K/ps, with its pressure corrected to DFT's, to 45% of their starting temperature, and then to 300 K in a few ps. VASP, in r²SCAN at one k-point, with collinear spin from a ferromagnetic start, then relaxed each glass's atoms and volume at 0 K. So fast a quench leaves more disorder than a real glass has, and the composition may really crystallise or unmix.", "cell": "Number 1 of 4. One cell's values scatter about the glass's.", "atoms_in_the_cell": {"Co": 77, "P": 23}, "structure": {"method": "A learned potential's quench, relaxed in r²SCAN by VASP.", "cubic_cell_side_angstrom": 10.283, "positions_angstrom": {"Co": [[0.64, 6.66, 8.51], [8.08, 8.33, 5.43], [1.75, 4.33, 1.73], [8.36, 0.79, 1.76], [9.43, 6.2, 6.53], [4.57, 6.51, 0.19], [9.7, 9.63, 3.71], [0.57, 1.81, 8.77], [10.03, 5.35, 0.11], [1.98, 8.21, 7.17], [8.35, 2.39, 7.68], [4.59, 6.23, 3.87], [2.17, 3.48, 5.95], [0.52, 9.49, 9.13], [5.2, 0.19, 9.59], [2.94, 2.56, 8.25], [0.69, 0.98, 2.54], [2.78, 7.6, 4.85], [5.87, 4.08, 9.68], [7.14, 0.19, 7.82], [1.42, 4.08, 9.41], [3.52, 4.39, 9.99], [8.33, 6.26, 1.73], [1.77, 5.6, 3.99], [7.11, 9.15, 3.24], [9.27, 5.44, 4.02], [8.64, 7.25, 9.68], [5.53, 4.25, 5.52], [6.13, 8.35, 7.06], [6.09, 7.47, 1.81], [8.41, 9.74, 9.71], [8.58, 0.35, 5.82], [9.75, 8.55, 7.23], [6.35, 8.17, 9.59], [6.96, 6.1, 6.2], [3.14, 0.34, 2.25], [6.05, 4.98, 2.03], [2.74, 0.01, 8.23], [5.94, 10.09, 5.39], [5.78, 2.77, 3.63], [2.35, 2.05, 0.36], [1.83, 9.33, 3.73], [2.09, 6.22, 0.45], [7.37, 1.06, 3.91], [0.4, 7.55, 5.02], [4.15, 4.38, 7.54], [2.96, 7.45, 2.34], [0.02, 4.19, 7.64], [5.54, 2.13, 8.04], [8.29, 4.0, 5.89], [0.03, 2.18, 6.11], [0.87, 9.95, 5.82], [3.04, 6.22, 8.52], [7.05, 6.66, 3.77], [4.58, 8.94, 3.4], [8.09, 5.07, 8.49], [8.34, 3.15, 3.03], [2.4, 8.23, 9.74], [8.02, 4.04, 0.66], [4.33, 2.11, 5.83], [0.48, 6.77, 2.33], [10.23, 2.72, 0.94], [3.42, 9.76, 5.79], [3.45, 3.76, 3.77], [4.3, 6.83, 6.49], [5.69, 6.17, 8.31], [4.43, 8.86, 0.95], [5.67, 0.73, 1.98], [4.45, 3.09, 1.57], [2.36, 1.39, 4.46], [7.3, 1.73, 9.94], [4.28, 8.28, 8.5], [1.71, 5.89, 6.52], [0.55, 3.26, 3.68], [1.19, 9.16, 1.44], [8.97, 8.61, 1.56], [6.76, 2.1, 5.9]], "P": [[4.58, 0.85, 3.96], [0.28, 7.6, 0.26], [9.42, 0.42, 7.81], [7.07, 4.59, 4.09], [6.81, 9.51, 0.96], [9.26, 3.32, 9.39], [0.24, 4.47, 5.51], [6.91, 5.99, 0.08], [2.36, 2.39, 2.51], [6.5, 3.99, 7.43], [9.5, 1.54, 4.13], [6.67, 2.67, 1.61], [2.98, 10.25, 0.11], [8.98, 7.59, 3.52], [9.82, 4.57, 2.14], [4.96, 0.03, 7.39], [2.05, 1.37, 6.66], [7.92, 7.4, 7.7], [3.51, 5.11, 5.47], [5.76, 7.9, 4.96], [10.19, 0.53, 0.53], [3.81, 5.27, 1.97], [4.45, 2.23, 9.9]]}}, "density": {"method": "The volume that VASP's r²SCAN gave after the learned potential's quench.", "known_error": "Against 31 measured amorphous metals it was 3% high on average, and its root-mean-square error in a change was 9%.", "g_per_cm3": 8.02}}